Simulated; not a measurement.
{"reaction": "[MoO(OH)₃(H₂O)] + HSO₄⁻ + H⁺ ⇌ [MoO(SO₄)(OH)(H₂O)₃]", "what": "Exchange of hydroxide, oxide or water for HSO₄⁻, and a proton, to give Mo(V) with 1 × sulfate, at a net charge of 0", "ligand": {"name": "sulfate", "as_a_neutral_molecule": "H₂SO₄", "SMILES_without_its_movable_protons,_and_with_its_donors_numbered": "[O-:1]S([O-:2])(=[O:3])=[O:4]"}, "about": "An equilibrium in water at 25 °C and infinite dilution, of the sort that decides what wet etches, cleans and polishes dissolve and keep in solution. A complex here has one central atom, and is given in its lowest form found, with whatever number of bound waters that has. Ions and ligands are crossed to fill series, so many of these species would really precipitate, polymerise or react further, or form too slowly to be seen, and none of that is considered.", "series": ["Exchange of hydroxide, oxide or water for HSO₄⁻, and a proton, to give M(V) with 1 × sulfate, at a net charge of 0", "Exchange of hydroxide, oxide or water for L, with a charge of −1, and a proton, to give Mo(V) with 1 × L, at a net charge of 0", "Exchange of hydroxide, oxide or water for HSO₄⁻, and a proton, to give Mo(V) with n × sulfate, at a net charge of 0", "Exchange of hydroxide, oxide or water for HSO₄⁻, and a proton, to give Mo(V) with 1 × sulfate, at a net charge of q"], "method": {"solvent": "There are two models of the water, both inside a continuum. The fuller one gives each solute 12 explicit outer waters, beyond any that are bound to its centre. The other has no outer waters. The continuum has no hydrogen bonds, and hydrates small or highly charged ions too weakly, so without outer waters a reaction that neutralises charge is often too favourable by many powers of ten.", "structures": "The learned potential OrbMol-v2, with a cheap continuum and corrections from DFT, searched the number of bound waters, the donors, the protons' places, the shape and the conformation. The lowest forms were then relaxed in B3LYP-D4 by PySCF, in C-PCM water with SMD's radii, with def2-SVP on H to F, def2-TZVP on heavier atoms (less the main groups' f functions), and diffuse functions on N, chalcogens and halogens. They were ranked by their free energy in ωB97M-V, the main method, less 8 kJ/mol for each bound water, which is our estimate of its gain from outer waters. The lowest was given outer waters, as were any close second and any likely form with one or two more bound waters, which may last only among outer ones. The lowest of those was then taken, by that method and the potential's vibrations, or by DFT's own where those were in doubt. It's used in every method. The model with no outer waters uses the form from which that cluster was begun, which needn't be its own lowest. Except under its clusters, a species is described below as it is with no outer waters.", "outer_waters": "The learned potential searched about 250 arrangements of the outer waters on that form, and B3LYP-D4 relaxed the whole of the likeliest cluster in which the solute keeps its protons and ligands. Its vibrations are from one-sided differences of DFT's forces, less the potential's estimate of their anharmonic error. A solute X has the chemical potential of X(H₂O)₁₂, less that of (H₂O)₁₂ at a twelfth of the liquid's concentration. One minimum so stands for the liquid's many arrangements. Bound waters may come off as it relaxes, which leaves more than 12 outer ones, and those further ones are subtracted at water's own chemical potential. The solute's conformation isn't searched again among the waters, so it may keep an inner hydrogen bond that they would really open. A free ligand, or an ion with only water's ligands, usually has the mean of two or three independent searches. Any CCSD(T) value with outer waters is ωB97M-V's, plus what CCSD(T) changes in the reaction without them, in which each proton is for this counted as H₃O⁺ less H₂O. There is none if a species has another form among the waters.", "free_energies": "All methods share the terms for nuclear motion: a rigid rotor with B3LYP-D4's unscaled harmonic vibrations, from differences of its forces, with Grimme's free-rotor entropy for modes under about 100 cm⁻¹. Small imaginary wavenumbers, which waters' nearly free turns often give, count as real. The terms include the spin's multiplicity and the symmetry number, which for a complex and its clusters is that of its donors on the nearest ideal polyhedron, halved if it's chiral and its ligand isn't. A linear complex has the whole molecule's, if that is larger. Other forms, conformers and orbital degeneracy aren't counted. Solutes are at 1 mol/L, and water is the pure liquid.", "stand_ins": "So it searched again, with a closed-shell element standing in for the centre, for the outer waters of [MoO(OH)₃(H₂O)], and for the outer waters of [MoO(SO₄)(OH)(H₂O)₃]. DFT relaxed both results with the real element, and the second was taken if it was clearly lower or a new form.", "energies": "Final energies are single points by PySCF, in the def2-TZVPD basis with density fitting, in SMD's continuum of water at 25 °C, with SMD18's radii for Br and I and at least 2 Å for each metal. Elements past Kr have def2's scalar-relativistic core potentials, and there is no other relativity, no spin–orbit coupling and no counterpoise correction. The second continuum is C-PCM, with 1.2 times the van der Waals radii (1.32 Å for H, and at least 2.4 Å for metals) and no surface tensions. The values in a vacuum are on the same structures. There most ions with two or more negative charges don't bind their last electrons, which only the basis holds in. Open shells are unrestricted. Several fillings of the centre's open shell were tried where its levels lie close.", "water": "With outer waters, a water molecule's chemical potential is the step from (H₂O)₁₂ to (H₂O)₁₃, by the means of about 16 searches of each. Without them, it's that of one molecule in the continuum, at 55.34 mol/L.", "protons": "With outer waters, the proton's chemical potential is calculated, as the step from (H₂O)₁₂ to H⁺(H₂O)₁₂. Without them it isn't calculated: its hydration free energy is −1112.5 kJ/mol, which Tissandier and colleagues derived from measurements (as given by Kelly, Cramer and Truhlar, J. Phys. Chem. B 111, 408).", "properties": "Charges, spins and Wiberg's bond orders are of ωB97M-V's orbitals in SMD, in intrinsic atomic orbitals that are built on the free atoms' Hartree–Fock orbitals. The frontier levels are that calculation's too, where the lowest empty one is often a diffuse state, and the dipole is about the centre of mass.", "tests": "Of 464 species that were searched again with twice the starts, 13 came out over 14 kJ/mol lower with outer waters, which is 2.5 powers of ten in a constant, and 13 as much higher. The largest fall was 25 kJ/mol. Of 925 searches of outer waters on ions that had several, 1 ended over 25 kJ/mol above their middle one, or the lower of two. Such a stray is left out, but wouldn't be noticed in a complex with a ligand, which nearly always has only one. In 189 reactions with no outer waters, ωB97M-V/def2-QZVPPD was 2.9 kJ/mol from the main method on average (4.2% of their free energies' mean size). In 189 reactions with no outer waters, ωB97M-V by Psi4 was 0.9 kJ/mol from the main method on average (1.3% of their free energies' mean size).", "runs": "The runs below include those on rival forms, whose warnings needn't apply to the forms that are used."}, "results": [{"model": "with 12 outer waters", "equation": "[MoO(OH)₃(H₂O)] + HSO₄⁻ + H⁺ ⇌ [MoO(SO₄)(OH)(H₂O)₃]", "known_error": "We found too few measured constants of this sort to check it. As a rough guide, this is the check of our binding constants. Against 553 binding constants that were measured, or follow from measured constants, ωB97M-V's values with 12 outer waters were 2.5 powers of ten off on average (50% of their mean size), with a mean error of +1.8.", "scatter": "Independent searches of one solute's outer waters scatter by about 6 kJ/mol, which here is a standard deviation of about 1.4 in the value.", "log₁₀ K of exchange": {"ωB97M-V": 5.5, "PBE0-D3(BJ)": 3.8, "r²SCAN-D4": 2.8}, "agreement": "The 3 methods agree in sign, and span 2.7, or 49% of ωB97M-V's value. They share the structures and the model of the water, whose errors aren't in that spread."}, {"model": "with no outer waters", "equation": "[MoO(OH)₃(H₂O)] + HSO₄⁻ + H⁺ ⇌ [MoO(SO₄)(OH)(H₂O)₃]", "known_error": "We found too few measured constants of this sort to check it. As a rough guide, this is the check of our binding constants. Against 553 binding constants that were measured, or follow from measured constants, ωB97M-V's values with no outer waters were 9.3 powers of ten off on average (185% of their mean size), with a mean error of +9.3.", "log₁₀ K of exchange": {"ωB97M-V": -0.6, "PBE0-D3(BJ)": 1.3, "r²SCAN-D4": 0.8, "LC-ωPBE-D3(BJ)": 2.0}, "agreement": "The 4 methods differ in sign, and span 2.6. They share the structures and the model of the water, whose errors aren't in that spread.", "in_another_continuum": {"ωB97M-V in C-PCM": -1.3}}], "free_energy's_parts_kJ_per_mol": {"ωB97M-V energy in a vacuum": -1305.7, "ωB97M-V SMD solvation": 93.9, "the protons' cited hydration": 1112.5, "B3LYP-D4 nuclear motion, with spin and symmetry": 102.9, "total with no outer waters": 3.7, "ωB97M-V change to the model with outer waters": -34.8, "total with 12 outer waters": -31.1}, "species": [{"species": "[MoO(OH)₃(H₂O)]", "spin": "doublet", "spins_tried": ["doublet"], "ωB97M-V_⟨S²⟩": 0.755, "coordination_number": 5, "shape": "distorted trigonal bipyramidal", "opposite_each_other": ["H₂O and OH"], "bonds_to_the_centre": [{"donor": "O", "B3LYP-D4_lengths_Å": [1.694], "ωB97M-V_bond_orders": [1.79]}, {"donor": "OH", "B3LYP-D4_lengths_Å": [1.934, 1.94, 1.941], "ωB97M-V_bond_orders": [0.76, 0.72, 0.72]}, {"donor": "H₂O", "B3LYP-D4_lengths_Å": [2.186], "ωB97M-V_bond_orders": [0.29]}], "ωB97M-V_charges_e": {"Mo": 1.84, "OH, on average": -0.47, "O": -0.63, "H₂O": 0.2}, "ωB97M-V_spin_on_the_centre": 0.99, "most_positive_proton": {"on": "O", "ωB97M-V_charge_e": 0.447, "B3LYP-D4_bond_length_Å": 0.973}, "ωB97M-V_levels_eV": {"highest filled": -9.042, "lowest empty": 0.038}, "ωB97M-V_dipole_D": 5.9, "ωB97M-V_SMD_solvation_energy_kJ_per_mol": -112.2, "B3LYP-D4_zero_point_energy_kJ_per_mol": 178.0, "symmetry_number": 1, "searched": {"relaxations by the learned potential": 264, "constitutions ranked by DFT": 15, "forms that DFT began to relax": 6}, "other_forms": [{"form": "[MoO(OH)₃(H₂O)₂]", "spin": "doublet", "shape": "octahedral", "donors": {"O": 1, "OH": 3, "H₂O": 2}, "free_energy_above_it_with_no_outer_waters_kJ_per_mol": {"ωB97M-V": 12.3, "PBE0-D3(BJ)": 17.5, "r²SCAN-D4": 11.6, "LC-ωPBE-D3(BJ)": 15.5}}], "forms_compared_with_outer_waters": {"about": "Each is from its own search, and as DFT left it. Their free energies are by ωB97M-V and the learned potential's vibrations, and are unsure by about 10 kJ/mol. ", "forms": [{"form": "[MoO(OH)₃(H₂O)]", "spin": "doublet", "shape": "trigonal bipyramidal", "donors": {"OH": 3, "O": 1, "H₂O": 1}, "free_energy_kJ_per_mol": 0}, {"form": "[MoO(OH)₃(H₂O)₂]", "spin": "doublet", "shape": "octahedral", "donors": {"O": 1, "OH": 3, "H₂O": 2}, "free_energy_kJ_per_mol": 7}]}, "its_clusters_with_outer_waters": [{"hydrogen_bonds_given_to_the_outer_waters": 5, "hydrogen_bonds_taken_from_them": 6, "ωB97M-V_charge_on_them_e": 0.0, "B3LYP-D4_bonds_to_the_centre_Å": {"O": [1.686], "OH": [1.956, 1.964, 1.967], "H₂O": [2.107]}, "ωB97M-V_chemical_potential_less_that_with_no_outer_waters_kJ_per_mol": -11.5}, {"hydrogen_bonds_given_to_the_outer_waters": 5, "hydrogen_bonds_taken_from_them": 5, "ωB97M-V_charge_on_them_e": 0.06, "B3LYP-D4_bonds_to_the_centre_Å": {"O": [1.688], "OH": [1.952, 1.966, 1.971], "H₂O": [2.087]}, "ωB97M-V_chemical_potential_less_that_with_no_outer_waters_kJ_per_mol": -6.6}]}, {"species": "HSO₄⁻", "spin": "singlet", "the_ligands'_movable_protons_are_on": {"sulfuryl O": 1}, "most_positive_proton": {"on": "O", "ωB97M-V_charge_e": 0.426, "B3LYP-D4_bond_length_Å": 0.975}, "ωB97M-V_most_negative_donor's_charge_e": -1.05, "ωB97M-V_levels_eV": {"highest filled": -10.128, "lowest empty": 0.955}, "ωB97M-V_dipole_D": 4.09, "ωB97M-V_SMD_solvation_energy_kJ_per_mol": -285.1, "B3LYP-D4_zero_point_energy_kJ_per_mol": 70.0, "symmetry_number": 1, "searched": {"relaxations by the learned potential": 176, "constitutions ranked by DFT": 1, "forms that DFT began to relax": 2}, "its_clusters_with_outer_waters": [{"hydrogen_bonds_given_to_the_outer_waters": 1, "hydrogen_bonds_taken_from_them": 7, "ωB97M-V_charge_on_them_e": -0.15, "ωB97M-V_chemical_potential_less_that_with_no_outer_waters_kJ_per_mol": 0.4}, {"hydrogen_bonds_given_to_the_outer_waters": 1, "hydrogen_bonds_taken_from_them": 5, "ωB97M-V_charge_on_them_e": -0.09, "ωB97M-V_chemical_potential_less_that_with_no_outer_waters_kJ_per_mol": -2.5}, {"hydrogen_bonds_given_to_the_outer_waters": 1, "hydrogen_bonds_taken_from_them": 6, "ωB97M-V_charge_on_them_e": -0.1, "ωB97M-V_chemical_potential_less_that_with_no_outer_waters_kJ_per_mol": -0.9}]}, {"species": "[MoO(SO₄)(OH)(H₂O)₃]", "spin": "doublet", "spins_tried": ["doublet"], "ωB97M-V_⟨S²⟩": 0.756, "coordination_number": 6, "shape": "distorted octahedral", "opposite_each_other": ["H₂O and O", "H₂O and OH", "H₂O and sulfuryl O of SO₄"], "bonds_to_the_centre": [{"donor": "sulfuryl O of SO₄", "B3LYP-D4_lengths_Å": [1.98], "ωB97M-V_bond_orders": [0.62]}, {"donor": "O", "B3LYP-D4_lengths_Å": [1.675], "ωB97M-V_bond_orders": [1.96]}, {"donor": "OH", "B3LYP-D4_lengths_Å": [1.896], "ωB97M-V_bond_orders": [0.88]}, {"donor": "H₂O", "B3LYP-D4_lengths_Å": [2.126, 2.216, 2.312], "ωB97M-V_bond_orders": [0.35, 0.28, 0.21]}], "ωB97M-V_charges_e": {"Mo": 1.81, "SO₄": -1.41, "H₂O, on average": 0.17, "O": -0.49, "OH": -0.41}, "ωB97M-V_spin_on_the_centre": 0.98, "most_positive_proton": {"on": "O", "ωB97M-V_charge_e": 0.457, "B3LYP-D4_bond_length_Å": 0.974}, "ωB97M-V_levels_eV": {"highest filled": -9.394, "lowest empty": -0.583}, "ωB97M-V_dipole_D": 25.56, "ωB97M-V_SMD_solvation_energy_kJ_per_mol": -303.4, "B3LYP-D4_zero_point_energy_kJ_per_mol": 287.9, "symmetry_number": 0.5, "searched": {"relaxations by the learned potential": 220, "constitutions ranked by DFT": 23, "forms that DFT began to relax": 9}, "other_forms": [{"form": "[MoO(SO₄)(OH)(H₂O)₂]", "spin": "doublet", "shape": "octahedral", "donors": {"sulfuryl O of SO₄": 2, "OH": 1, "H₂O": 2, "O": 1}, "free_energy_above_it_with_no_outer_waters_kJ_per_mol": {"ωB97M-V": 3.3, "PBE0-D3(BJ)": 7.1, "r²SCAN-D4": 5.0, "LC-ωPBE-D3(BJ)": 6.0}}], "B3LYP-D4_harmonic_wavenumbers_cm⁻¹": "53 94 105 138 141 155 157 171 182 203 208 231 261 271 290 296 352 366 375 434 453 462 481 560 571 588 612 644 650 656 719 804 840 952 1000 1016 1133 1204 1566 1582 1589 3340 3440 3700 3720 3775 3791 3798", "B3LYP-D4_atoms_Å": "Mo 0.000 0.000 0.000; O 1.459 1.191 -0.610; S 2.820 1.651 0.044; O 3.536 2.360 -0.999; O 3.495 0.428 0.497; O 2.426 2.514 1.170; O -0.105 1.685 1.579; O -1.451 1.489 -0.767; O -0.280 -0.948 -1.352; O 1.196 -0.960 1.115; O -1.543 -0.770 1.242; H 2.146 -0.703 1.035; H 0.776 2.137 1.631; H -0.332 1.406 2.481; H -2.296 1.145 -1.104; H -1.668 2.198 -0.137; H -2.335 -0.225 1.403; H -1.300 -1.193 2.086", "its_clusters_with_outer_waters": [{"hydrogen_bonds_given_to_the_outer_waters": 5, "hydrogen_bonds_taken_from_them": 5, "ωB97M-V_charge_on_them_e": 0.3, "B3LYP-D4_bonds_to_the_centre_Å": {"sulfuryl O of SO₄": [2.031], "O": [1.677], "OH": [1.916], "H₂O": [2.036, 2.139, 2.382]}, "ωB97M-V_chemical_potential_less_that_with_no_outer_waters_kJ_per_mol": -37.8}], "the_first_cluster's_B3LYP-D4_atoms_Å": "Mo 0.000 0.000 0.000; O 1.623 0.919 -0.802; S 3.128 0.955 -0.467; O 3.774 1.650 -1.581; O 3.596 -0.417 -0.288; O 3.240 1.735 0.794; O 0.788 1.231 1.881; O -1.057 1.843 -0.247; O -0.647 -0.674 -1.393; O 1.130 -1.355 0.748; O -1.422 -0.512 1.365; H 2.070 -1.329 0.471; H 1.694 1.565 1.685; H 0.222 2.032 2.056; H -0.793 2.379 -1.067; H -1.084 2.467 0.532; H -2.231 0.075 1.561; H -1.232 -1.131 2.156; O -0.891 3.286 1.966; H -1.613 3.273 2.632; H -0.431 4.164 2.008; O 5.047 5.638 -0.006; H 4.976 6.252 -0.752; H 5.462 4.819 -0.383; O 5.830 2.190 1.772; H 5.804 2.894 2.437; H 4.889 2.013 1.554; O -0.870 -2.016 3.378; H -0.143 -1.469 3.781; H -1.588 -2.018 4.030; O 1.142 -0.375 4.111; H 1.014 0.158 4.910; H 1.026 0.252 3.358; O 2.617 4.502 0.521; H 3.485 4.962 0.397; H 2.843 3.567 0.708; O 2.180 3.988 -2.181; H 2.257 4.289 -1.245; H 2.745 3.191 -2.195; O 0.558 5.564 1.923; H 1.363 5.215 1.461; H 0.866 5.839 2.800; O -0.372 3.131 -2.396; H 0.565 3.465 -2.332; H -0.915 3.913 -2.579; O 6.082 3.235 -0.819; H 5.329 2.735 -1.192; H 6.155 2.882 0.097; O -3.524 0.902 1.863; H -3.364 1.610 2.530; H -3.791 1.370 1.056; O -2.986 2.891 3.717; H -3.674 3.565 3.845; H -2.759 2.587 4.611"}], "run_times": ["a search by a learned potential (OrbMol-v2, with a cheap continuum), with single points by B3LYP-D4 in C-PCM water in PySCF, 3 runs (3 to 14 atoms): 18 to 127 s each on 8 vCPUs (AMD EPYC).", "relaxation of the likeliest forms by B3LYP-D4 in C-PCM water, in PySCF, 2 runs (14 to 18 atoms): 350 to 1,185 s each on 8 vCPUs (AMD EPYC).", "a search by a learned potential (OrbMol-v2, with a cheap continuum), with single points and forces by B3LYP-D4 in C-PCM water in PySCF (14 atoms): 196 s on 8 vCPUs (AMD EPYC).", "relaxation of the likeliest forms by B3LYP-D4 in C-PCM water, in PySCF, 2 runs (3 to 6 atoms): 17 to 54 s each on 4 vCPUs (AMD EPYC).", "vibrations by B3LYP-D4 in C-PCM water, in PySCF, 3 runs (3 to 11 atoms): 5 to 342 s each on 4 vCPUs (AMD EPYC).", "def2-TZVPD single points in PySCF, in four functionals in SMD water, and in ωB97M-V also in C-PCM and a vacuum, 10 runs (3 to 18 atoms): 11 to 1,362 s each on 4 vCPUs (AMD EPYC, Intel Xeon).", "vibrations by B3LYP-D4 in C-PCM water, in PySCF, 3 runs (14 to 18 atoms): 214 to 696 s each on 16 vCPUs (AMD EPYC, Intel Xeon).", "a search of outer waters by a learned potential (OrbMol-v2, with a cheap continuum), 8 runs (42 to 54 atoms): 442 to 1,144 s each on 32 vCPUs (AMD EPYC, Intel Xeon).", "relaxation with outer waters by B3LYP-D4 in C-PCM water, in PySCF, 11 runs (42 to 50 atoms): 547 to 1,419 s each on 16 vCPUs (AMD EPYC, Intel Xeon).", "a search of outer waters by a learned potential (OrbMol-v2, with a cheap continuum), with a closed-shell stand-in for the centre, 5 runs (47 to 54 atoms): 567 to 1,173 s each on 32 vCPUs (AMD EPYC, Intel Xeon).", "def2-TZVPD single points in PySCF, in three functionals in SMD water, 7 runs (42 to 50 atoms): 428 to 1,502 s each on 16 vCPUs (AMD EPYC, Intel Xeon).", "vibrations with outer waters by B3LYP-D4 in C-PCM water, in PySCF, 11 runs (42 to 54 atoms): 1,261 to 2,905 s each on 32 vCPUs (AMD EPYC, Intel Xeon).", "a search by a learned potential (OrbMol-v2, with a cheap continuum), with single points and forces by B3LYP-D4 in C-PCM water in PySCF (18 atoms): 1,045 s on 16 vCPUs (AMD EPYC).", "relaxation with outer waters by B3LYP-D4 in C-PCM water, in PySCF, 2 runs (54 atoms): 1,327 to 1,798 s each on 32 vCPUs (AMD EPYC).", "def2-TZVPD single points in PySCF, in three functionals in SMD water (54 atoms): 4,286 s on 32 vCPUs (Intel Xeon)."]}